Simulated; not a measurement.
{"formula": "Ag3BO3", "space_group": "R-3c", "property": "point defect", "of": {"defect": "Si on B's site"}, "method": {"name": "HSE06 supercell at one k-point, with the atoms held where r²SCAN left them after a search in PBEsol, and corrected for its size", "program": "VASP 6.6.1, with our DFT code for the band gap and the permittivities, and pydefect 0.10.1 for the correction"}, "notes": ["Charges from +1 to −1 were calculated, in a supercell of 56 atoms whose images lie 9.9 Å apart. There, at one mean-value k-point, away from Γ, VASP relaxed nine defect structures with PBEsol, and then, with r²SCAN, the best at each charge that the defect held. A relaxation stops, often at its first step in the second functional, once it is predicted to gain under 4 meV more in the first or 8 meV in the second, and that gain is counted. One that runs out of steps may have up to 50 meV left. The size correction (after Kumagai and Oba) uses a static permittivity of 9.0 to 14.2 by axis.", "Only the nearest neighbours are listed, so longer bonds may be left out.", "The remaining notes are on the crystal's structure and ground state.", "r²SCAN puts Cu's and Ag's filled d levels too high, so such a compound's gap is typically 0.8 to 1.5 eV too narrow, and can close."], "values": {"host_band_gap_eV": 2.21, "stable_charges": [1, -1], "transition_levels": [{"charges": "+1/-1", "above_valence_band_eV": 1.76, "below_conduction_band_eV": 0.45}]}, "structure": {"cell": {"a": 9.93, "c": 13.399}, "sites": [["Ag", "36f", 0.0025, 0.4945, 0.1232], ["B", "12c", 0, 0, 0.1252], ["O", "36f", 0.0093, 0.143, 0.1247]], "relaxed_in": "r²SCAN", "starting_structure": "a measured one from the Crystallography Open Database"}, "ground_state": {"method": "r²SCAN", "program": "our DFT code", "energy_above_hull_meV_per_atom": 0, "magnetic_order": "none"}, "notes_on_the_results": {"notes": ["VASP then ran HSE06 on three of the defect's structures and on the perfect cell, with the atoms held. Those are the states that were stable in r²SCAN or might become so, and the hybrid hasn't tested any other charge. The valence-band top is the perfect cell's highest level, moved by r²SCAN's step from its k-point to the true top, and the gap of 2.2 eV is HSE06's by our DFT code.", "As the Fermi level rises through the gap, the defect's charge goes from +1 to −1. (+1/−1) lies 1.76 eV above the valence-band top and 0.45 eV below the conduction-band bottom. It takes more than one electron at once (negative U), and there the charge 0 lies 0.34 eV higher.", "Counting from the valence-band top, the study from r²SCAN's energies, in the same gap, has (+1/−1) at 1.63 eV.", "At a charge of +1, it has 3 O at 1.56 Å, where B had 3 O at 1.38 Å. At a charge of −1, it has 3 O at 1.61 to 1.65 Å, where B had 3 O at 1.38 Å, and lies 0.5 Å off the site, and one O atom has moved 1.4 Å off its site."], "on_the_method": {"known_error": "Twenty donors' levels were 0.13 eV from measured ones on average, but the eight deeper than 0.1 eV were 0.3 off and the worst 1.2."}}, "run_times": {"this_property": ["Our DFT code, r²SCAN single point (28 atoms, 32 k-points): 12 s on 4 vCPUs (AMD EPYC).", "Our DFT code, HSE06 single point with band energies (28 atoms, 50 k-points, bands at 2 k-points): 3.4 min on 16 vCPUs (AMD EPYC).", "Our DFT code, r²SCAN single point with band energies (28 atoms, 54 k-points, bands at 4 k-points): 17 s on 4 vCPUs (AMD EPYC).", "Our DFT code, r²SCAN DFPT Γ-point phonons, permittivity and Born charges with their ground state (28 atoms, 80 k-points, further k-points of its own for the field's response): 3.0 min on 16 vCPUs (AMD EPYC).", "pydefect, finite-size charge corrections, 10 runs: 2 to 3 s each on 4 vCPUs (AMD EPYC), summing to 27 s.", "Its runs, timed or not, include those on the perfect crystal, and the semilocal search for the defect's structures."]}}